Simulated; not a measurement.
{"formula": "HfCuGaAl", "space_group": "Pmmm", "property": "plasma frequency and Fermi velocity", "method": {"name": "r²SCAN", "program": "The DFT code and BoltzTraP2 26.3.1", "known_error": "In our tests on 28 metals, its plasma frequencies missed the measured ones by 13% in the median and were mostly too high, most of all in the magnets Fe and FeSn, at 1.7 and 2.6 times the measured."}, "notes": ["BoltzTraP2 interpolated the bands from 510 irreducible k-points. The sums over the Fermi surface are at 300 K, without spin–orbit coupling. The plasma frequency is Drude's, unscreened. All electrons are taken to have one mean free path λ, which isn't calculated. Correlations that make electrons heavier are left out."], "values": {"plasma_frequency_eV": 5.24, "rms_fermi_velocity_1e5_m_per_s": 7.42, "resistivity_times_mean_free_path_1e-16_ohm_m2": 14.2, "lowest_plasma_frequency_eV": 4.84, "highest_plasma_frequency_eV": 5.64, "resistivity_times_mean_free_path_along_best_axis_1e-16_ohm_m2": 11.6, "resistivity_times_mean_free_path_along_worst_axis_1e-16_ohm_m2": 17.0}, "structure": {"cell": {"a": 3.921, "b": 3.95, "c": 4.053}, "sites": [["Hf", "1a", 0, 0, 0], ["Cu", "1d", 0.5, 0, 0.5], ["Ga", "1f", 0.5, 0.5, 0], ["Al", "1g", 0, 0.5, 0.5]], "relaxed_in": "r²SCAN", "starting_structure": "a calculated one from the Alexandria database"}, "ground_state": {"method": "r²SCAN", "program": "dft", "energy_above_hull_meV_per_atom": 53, "magnetic_order": "none"}, "notes_on_the_results": {"notes": ["The plasma frequency is 5.64 eV along b, 5.20 along a and 4.84 along c, with a root mean square of 5.24. On their own k-mesh, these sums have 0.30 states per eV and atom at the Fermi level.", "The resistivity times λ is 11.6 × 10⁻¹⁶ Ω m² along b, 15.1 along a and 17.0 along c, with a harmonic mean of 14.2."]}, "run_times": {"this_property": ["r²SCAN single point with band energies, 3 runs (4 atoms, 686 k-points): from 11 s (bands at 510 k-points) to 16 s (bands at 320 k-points) on 4 vCPUs (AMD EPYC), summing to 42 s.", "BoltzTraP2, band interpolation and Boltzmann transport, 2 runs (4 atoms, 3 bands): 8 s (200 irreducible k-points) and 8 s (510 irreducible k-points) on 4 vCPUs (AMD EPYC).", "Together these used 3.9 vCPU-minutes."]}}